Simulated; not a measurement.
{"formula": "BaV3O8", "space_group": "P-1", "property": "electric field gradients and quadrupole couplings", "method": {"name": "r²SCAN+U (U = 1 eV on V)", "program": "dft", "known_error": "In our tests on 74 crystals, none a known magnet or with a U, 83 quadrupole couplings lay typically 10% from the measured ones, but small ones can be far off, and in four salts with nearly degenerate d orbitals Fe's Mössbauer splittings were mostly 1.6 to 3 times too large."}, "notes": ["The gradients are for atoms at rest. Vzz is the tensor's principal value of largest size. A coupling is the size of eQVzz/h, for the isotope's tabulated quadrupole moment Q (Stone, IAEA, INDC(NDS)-0833, 2021). A site's number counts its element's sites in the structure's order.", "The gradients are those of the magnetic state, whose order, uneven filling of the orbitals or slight distortion can give a site a gradient or an asymmetry that the structure's symmetry forbids. Where it makes a site's atoms differ, the largest is given. An NQR line leaves out the hyperfine field of that order, which would split it.", "The remaining notes are on the crystal's structure and ground state.", "r²SCAN+U can choose the wrong magnetic order, or give one to a crystal that really has none.", "A U can give moments to a compound with one d electron that really has none, as it does the metal SrVO₃, and VO₂, whose ions really pair.", "With a U, an order of the d orbitals can distort a crystal far more than it really does."], "caution": "The crystal's structure or ground state is in some doubt; see the notes after the results.", "structure": {"cell": {"a": 5.028, "b": 5.046, "c": 7.808, "alpha": 89.72, "beta": 71.23, "gamma": 60.32}, "sites": [["Ba", "1a", 0, 0, 0], ["V", "1g", 0, 0.5, 0.5], ["V", "2i", 0.4769, 0.7651, 0.2842], ["O", "2i", 0.1216, 0.758, 0.3437], ["O", "2i", 0.2156, 0.5245, 0.6477], ["O", "2i", 0.3642, 0.3169, 0.9441], ["O", "2i", 0.4076, 0.1292, 0.3394]], "relaxed_in": "r²SCAN+U (U = 1 eV on V)", "starting_structure": "a calculated one from the Alexandria database"}, "values": {"sites": {"Ba": {"Vzz_1e21_V_per_m2": 5.86, "asymmetry": 0.24, "isotope": "137Ba", "quadrupole_coupling_size_MHz": 33.5, "highest_NQR_line_MHz": 16.9}, "V1": {"Vzz_1e21_V_per_m2": 5.29, "asymmetry": 0.39, "Vzz_axis": "at 18° to its shortest bond (to O)", "isotope": "51V", "quadrupole_coupling_size_MHz": 6.65, "highest_NQR_line_MHz": 1.4}, "V2": {"Vzz_1e21_V_per_m2": 2.25, "asymmetry": 0.45, "Vzz_axis": "at 16° to its shortest bond (to O)", "isotope": "51V", "quadrupole_coupling_size_MHz": 2.83, "highest_NQR_line_MHz": 0.593}, "O1": {"Vzz_1e21_V_per_m2": 3.73, "asymmetry": 0.78, "isotope": "17O", "quadrupole_coupling_size_MHz": 2.31, "highest_NQR_line_MHz": 0.633}, "O2": {"Vzz_1e21_V_per_m2": 3.04, "asymmetry": 0.66, "isotope": "17O", "quadrupole_coupling_size_MHz": 1.88, "highest_NQR_line_MHz": 0.526}, "O3": {"Vzz_1e21_V_per_m2": -1.04, "asymmetry": 0.71, "isotope": "17O", "quadrupole_coupling_size_MHz": 0.646, "highest_NQR_line_MHz": 0.179}, "O4": {"Vzz_1e21_V_per_m2": 3.47, "asymmetry": 0.74, "isotope": "17O", "quadrupole_coupling_size_MHz": 2.15, "highest_NQR_line_MHz": 0.594}}}, "ground_state": {"method": "r²SCAN+U", "program": "dft", "energy_above_hull_meV_per_atom": 54, "magnetic_order": "ferromagnetic", "kind_of_order_is_decided_in_this_method": false}, "notes_on_the_results": {"notes": ["By Löwdin's projections, V1's d orbitals hold 3.08 electrons, and dxy + dx²−y² − (dxz + dyz)/2 − dz² is +0.57, with z along the axis of Vzz; V2's d orbitals hold 3.25 electrons, and dxy + dx²−y² − (dxz + dyz)/2 − dz² is −0.05, with z along the axis of Vzz. These counts move charge from anions to cations, so they compare only between sites with like neighbours, and to about 0.03 electron. A positive imbalance makes Vzz more positive, but uneven p orbitals, which aren't counted, often outweigh it.", "The remaining notes are on the crystal's structure and ground state.", "The crystal's relaxation began in space group R-3 with 12 atoms in the primitive cell, and didn't keep that symmetry.", "The crystal lies 54 meV per atom above another structure of this formula, one from the Materials Project in space group P2_1/m.", "The magnetic order is undecided, since the lowest states are too close to rank with confidence.", "The electrons with a U may settle in several states, and this is the lowest that a search found in this cell."]}, "run_times": {"this_property": ["r²SCAN+U single point with electric field gradients (12 atoms, 256 k-points, spin-polarised): 27 s on 16 vCPUs (AMD EPYC).", "r²SCAN+U single point (12 atoms, 256 k-points, spin-polarised): 27 s on 16 vCPUs (AMD EPYC).", "Together these used 14 vCPU-minutes."]}}